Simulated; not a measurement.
{"formula": "NiRh3Ir3", "space_group": "P6_3/m", "property": "Bader charges", "method": {"name": "r²SCAN, with Bader's analysis of the density", "program": "our DFT code", "known_error": "In our tests on over 100 crystals, our DFT code's and VASP's mean charges of an element differed by 0.01 e in the median, and by about 0.3 e at most, in perchlorates, where our DFT code's match a calculation with all the electrons."}, "notes": ["A Bader charge is not an oxidation state: in a salt it's usually smaller, and in an alloy it also counts how the atoms share the space.", "Our own script averages the atoms' charges, and gives any maximum of the density on a bond between two like atoms of a non-metal or metalloid to those atoms.", "Electrons between the atoms, as in an electride, count as an atom's unless the density has a maximum there.", "The values leave out spin–orbit coupling.", "The remaining notes are on the crystal's structure and ground state.", "r²SCAN can give a metal moments that are too large, or that the real one lacks, and can choose the wrong order."], "values": {"mean_charges_e": {"Ni": 0.32, "Rh": 0.04, "Ir": -0.14}, "mean_basin_volumes_Å3": {"Ni": 9.7, "Rh": 13.4, "Ir": 15.1}}, "structure": {"cell": {"a": 7.107, "c": 4.347}, "sites": [["Ni", "2c", "1/3", "2/3", 0.25], ["Rh", "6h", 0.0522, 0.2415, 0.25], ["Ir", "6h", 0.483, 0.3858, 0.25]], "relaxed_in": "r²SCAN", "starting_structure": "a calculated one from the Alexandria database"}, "ground_state": {"method": "r²SCAN", "program": "our DFT code", "energy_above_hull_meV_per_atom": 78, "magnetic_order": "ferromagnetic"}, "run_times": {"this_property": ["Our DFT code, r²SCAN single point with Bader charges (14 atoms, 576 k-points, spin-polarised): 83 s on 16 vCPUs (Intel Xeon)."]}}